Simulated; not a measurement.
{"formula": "Pb4BiO4(PO4)", "space_group": "P-1", "property": "Bader charges", "method": {"name": "r²SCAN+rVV10, with Bader's analysis of the density", "program": "our DFT code", "known_error": "In our tests on over 100 crystals, our DFT code's and VASP's mean charges of an element differed by 0.01 e in the median, and by about 0.3 e at most, in perchlorates, where our DFT code's match a calculation with all the electrons."}, "notes": ["Sites are numbered by element in the order of the structure's list, and are given only where an element's atoms differ by 0.05 e or more.", "A Bader charge is not an oxidation state: in a salt it's usually smaller, and in an alloy it also counts how the atoms share the space.", "Our own script averages the atoms' charges, and gives any maximum of the density on a bond between two like atoms of a non-metal or metalloid to those atoms.", "The values leave out spin–orbit coupling.", "The remaining notes are on the crystal's structure and ground state.", "Without spin–orbit coupling, a wide gap in r²SCAN+rVV10 of an oxide of Bi is typically within about 10% of the measured edge of absorption.", "With spin–orbit coupling a gap in r²SCAN+rVV10 is usually too narrow, so it needn't be nearer the real one than the gap without."], "values": {"mean_charges_e": {"Pb": 1.33, "Bi": 1.88, "P": 3.85, "O": -1.38}, "charges_of_unlike_sites_e": {"O1": -1.55, "O2": -1.23, "O3": -1.55, "O4": -1.55, "O5": -1.21, "O6": -1.21, "O7": -1.54, "O8": -1.22}, "mean_basin_volumes_Å3": {"Pb": 23.3, "Bi": 20.5, "P": 2.8, "O": 14.4}}, "structure": {"cell": {"a": 6.279, "b": 7.259, "c": 10.778, "alpha": 99.48, "beta": 106.76, "gamma": 90.07}, "sites": [["Pb", "2i", 0.2197, 0.0548, 0.1995], ["Pb", "2i", 0.2229, 0.544, 0.1976], ["Pb", "2i", 0.2652, 0.3817, 0.5265], ["Pb", "2i", 0.2666, 0.8787, 0.5277], ["Bi", "2i", 0.3214, 0.7254, 0.9001], ["P", "2i", 0.2531, 0.2031, 0.8088], ["O", "2i", -0.0092, 0.817, 0.2793], ["O", "2i", 0.0076, 0.3088, 0.2341], ["O", "2i", 0.2936, 0.0529, 0.8988], ["O", "2i", 0.2975, 0.3973, 0.899], ["O", "2i", 0.3491, 0.1039, 0.4173], ["O", "2i", 0.3592, 0.6031, 0.4134], ["O", "2i", 0.4138, 0.1811, 0.7231], ["O", "2i", 0.4977, 0.6924, 0.7634]], "relaxed_in": "r²SCAN+rVV10", "starting_structure": "a measured one from the Crystallography Open Database"}, "ground_state": {"method": "r²SCAN+rVV10", "program": "our DFT code", "energy_above_hull_meV_per_atom": 0, "magnetic_order": "none"}, "run_times": {"this_property": ["Our DFT code, r²SCAN+rVV10 single point with Bader charges (28 atoms, 96 k-points): 35 s on 16 vCPUs (AMD EPYC)."]}}